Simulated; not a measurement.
{"formula": "InP", "space_group": "F-43m", "property": "the elastic constants, and the bulk, shear and Young's moduli, in a hybrid", "method": {"name": "small strains in a hybrid, starting from the crystal as relaxed in B3LYP", "program": "dft", "run_in": "B3LYP", "as_run": ["The DFT code strained the relaxed crystal in B3LYP. Its stresses are corrected for a coarse k-mesh by runs of r²SCAN."], "in_general": "The crystal is strained slightly along each independent direction, in the hybrid that relaxed it and its own magnetic order. Each cell's atoms are relaxed on a coarse k-mesh, and r²SCAN's change of stress on a fine one corrects for that, except in a magnetic or correlated insulator, or where a strain nearly closes r²SCAN's gap. The moduli are Hill's means at 0 K. The DFT code relaxes the crystal and each strained cell's atoms, and gives the stresses. Our own scripts combine them and fit the constants."}, "notes": ["The DFT code strained the relaxed crystal in B3LYP. Its stresses are corrected for a coarse k-mesh by runs of r²SCAN."], "structure": {"cell": {"a": 5.986}, "sites": [["In", "4a", 0, 0, 0], ["P", "4c", 0.25, 0.25, 0.25]], "relaxed_in": "B3LYP", "starting_structure": "a measured one from the Crystallography Open Database"}, "values": {"bulk_modulus_in_GPa": 60, "shear_modulus_in_GPa": 35, "Young's_modulus_in_GPa": 89}, "notes_on_the_results": {"notes": ["Elastic constants in GPa (atoms relaxed under strains of about 1%): C₁₁ = 91.8, C₁₂ = 44.4, C₄₄ = 46.1.", "A polycrystal, by Hill's mean: bulk modulus 60.2 GPa, shear modulus 35.3 GPa, Young's modulus 88.6 GPa, Poisson's ratio 0.25.", "Held at the hybrid's lattice and not its own, and with its atoms relaxed, r²SCAN gives a bulk modulus of 56.5 GPa and a shear modulus of 33.8 GPa."]}, "run_times": {"this_calculation": ["r²SCAN relaxation in a fixed cell for the elastic constants, 3 runs (2 atoms, 1,024 k-points): from 2 s (1 step) to 36 s (3 steps) on 4 vCPUs (AMD EPYC), summing to 51 s.", "B3LYP relaxation in a fixed cell for the elastic constants, 2 runs (2 atoms, 5×5×5 k-mesh, 2 steps): 15 s each on 16 vCPUs (AMD EPYC).", "r²SCAN single point for the elastic constants, 4 runs (2 atoms): from 2 s (5×5×5 k-mesh) to 9 s (1,024 k-points) on 4 vCPUs (AMD EPYC), summing to 23 s.", "Together these used 13 vCPU-minutes."]}}